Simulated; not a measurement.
{"formula": "Tl5I4Cl", "space_group": "I4", "property": "refractive index and optical absorption", "method": {"name": "r²SCAN with spin–orbit coupling, by independent particles, with the shift that would give HSE06's gap without the coupling, and without excitons, local fields or phonons", "program": "dft", "known_error": "In our tests it missed 15 measured gaps of compounds of Tl, Pb or Bi by 0.4 eV on average, mostly too low, and eight refractive indices were 4% too high."}, "notes": ["Each transition is smeared by 0.1 eV, which limits how well an onset is placed.", "In our tests on five halides of Tl or Pb, HSE06's gap with the coupling was 0.4 to 1.0 eV narrower than the measured one.", "The remaining notes are on the crystal's structure and ground state.", "Without spin–orbit coupling, the gap in r²SCAN+rVV10 of a halide of Tl or Pb is typically about 10% too narrow.", "With spin–orbit coupling a gap in r²SCAN+rVV10 is usually too narrow, so it needn't be nearer the real one than the gap without."], "structure": {"cell": {"a": 10.758, "c": 6.87}, "sites": [["Tl", "2a", 0, 0, 0], ["Tl", "8c", 0.0979, 0.2761, 0.5176], ["I", "8c", 0.0868, 0.3077, 1.0219], ["Cl", "2a", 0, 0, 0.4526]], "relaxed_in": "r²SCAN+rVV10", "starting_structure": "a calculated one from the Alexandria database"}, "values": {"refractive_index_at_long_wavelengths": 2.43, "electronic_permittivity": 5.88, "refractive_index_at_589_nm": 2.7, "birefringence_at_long_wavelengths": 0.002, "birefringence_at_589_nm": 0.005, "abbe_number": null, "onset_of_direct_absorption_at_1_per_μm_eV": 2.37, "onset_above_band_gap_eV": 0.02, "onset_of_direct_absorption_at_10_per_μm_eV": 2.98, "direct_absorption_at_589_nm_per_μm": 0, "efficiency_of_an_ideal_solar_cell_0.5_μm_thick_by_direct_absorption_percent": 14.5}, "ground_state": {"method": "r²SCAN+rVV10", "program": "dft", "energy_above_hull_meV_per_atom": 34, "magnetic_order": "none"}, "notes_on_the_results": {"notes": ["Every transition is moved up by 0.30 eV, which without the coupling would make the least direct gap 2.69 eV, as in HSE06. The coupling narrows r²SCAN's least direct gap by 0.34 eV, to 2.06 eV, which the shift makes 2.35 eV. It narrows r²SCAN's band gap by 0.34 eV, and the same change turns the 2.69 eV in HSE06 into 2.35 eV.", "The polarisations' onsets lie close together: their spread, from where one reaches 1 per μm to where all do, is 0.02 eV.", "Up to 9 eV, the mean ε₂, smoothed by 0.1 eV, has peaks of 9.9 at 4.4 eV and 4.0 at 8.4 eV.", "The mean index rises by 0.2965 from 656 to 486 nm, for an Abbe number of 5.7, which doesn't count, since the crystal absorbs at or near those wavelengths.", "Sunlight (AM1.5G) offers 8.1 mA/cm² above the band gap of 2.35 eV, of which a film 500 nm thick on a mirror, with no reflection at its front, absorbs 7.7. With only the radiative loss of a perfect absorber with that gap, a film's efficiency would be 14.5%.", "Without the coupling, by the same functional and shift, absorption would reach 1 per μm at 2.77 eV, which is 0.08 eV above its band gap of 2.69 eV; the index at 589 nm would be 2.53; a film's efficiency would be 7.4%."]}, "run_times": {"this_property": ["r²SCAN single point, 2 runs (10 atoms): 15 s (32 k-points) and 25 s (96 k-points) on 4 vCPUs (Intel Xeon).", "r²SCAN single point with band energies, 2 runs (10 atoms, 32 k-points): 31 s (bands at 24 k-points) and 35 s (bands at 37 k-points) on 4 vCPUs (Intel Xeon).", "HSE06 single point with band energies (10 atoms, 45 k-points, bands at 3 k-points): 73 s on 16 vCPUs (Intel Xeon).", "r²SCAN+SOC single point with band energies (10 atoms, 32 k-points, with a search for the band edges over many further k-points): 41 s on 16 vCPUs (Intel Xeon).", "r²SCAN+SOC single point with independent-particle optics (10 atoms, 45 k-points, 1,215-point k-mesh for the optics, 274 bands): 15 min on 16 vCPUs (Intel Xeon).", "r²SCAN single point with independent-particle optics (10 atoms, 45 k-points, 1,215-point k-mesh for the optics, 137 bands): 88 s on 16 vCPUs (Intel Xeon).", "r²SCAN single point with independent-particle optics (10 atoms, 45 k-points, 137 bands, k·p interpolation between the k-points): 2.0 min on 4 vCPUs (Intel Xeon).", "Together these used 5.0 vCPU-hours."]}}